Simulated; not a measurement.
{"formula": "NpTi4S8", "space_group": "R-3m", "property": "magnetic ground state among collinear orders", "method": {"name": "r²SCAN", "program": "dft", "known_error": "On compounds of Ce, Yb and the actinides in our tests, it told rightly whether a magnet has a net moment or is an antiferromagnet in 29 of 41, and gave moments to 30 of 43 that have no magnetic order."}, "notes": ["The moments are spins alone, and a site's is that within a sphere whose radius is about 0.4 of its atom's shortest bond.", "A label such as Ti2 counts that element's sites, in the structure's order.", "The values with spin–orbit coupling rest on a further run, with no atom moved and the spins started along c. All the others leave it out. A small change in an actinide's spin doesn't show that the coupling matters little.", "A partly filled 5f shell has several states in r²SCAN, and a calculation can end in one that is up to 0.1 eV per atom above the lowest, with another gap and another ranking of the magnetic orders.", "The moments on neptunium are the spins alone, without the orbital moment, which opposes the spin and is usually as large or larger. The real moments on neptunium, and their order, may be quite different, or they may vanish.", "The fillings of the 5f orbitals in these states weren't compared, so some of the difference between them may not be a coupling of the spins.", "r²SCAN puts the filled 5f levels of neptunium too high and the empty ones too low, which can close a gap.", "Without a U, r²SCAN can turn an insulating sulfide or selenide with moments into a metal, as r²SCAN did GaV₄S₈ in our tests, though most such metals had no gap in HSE06 either.", "r²SCAN can give a metal moments that are too large, or that the real one lacks, and can choose the wrong order."], "caution": "Some of these results are doubtful; see the notes after them.", "structure": {"cell": {"a": 6.933, "c": 19.474}, "sites": [["Np", "3a", 0, 0, 0], ["Ti", "3b", 0, 0, 0.5], ["Ti", "9d", 0.5, 0, 0.5], ["S", "6c", 0, 0, 0.2376], ["S", "18h", 0.1628, 0.8372, 0.5739]], "relaxed_in": "r²SCAN", "starting_structure": "a calculated one from the Alexandria database"}, "values": {"magnetic_order": "antiferromagnetic", "kind_of_order_is_decided_in_this_method": true, "net_moment_μB_per_formula_unit": 0.0, "site_moments_μB": {"Np": [3.54, -3.54], "Ti2": [0.43, -0.43, 0.0]}, "with_spin_orbit": {"sizes_of_spin_moments_μB": {"Np": 3.35, "Ti": {"from": 0.0, "to": 0.43}}}, "without_it_on_the_same_k_points": {"sizes_of_spin_moments_μB": {"Np": 3.53, "Ti": {"from": 0.0, "to": 0.42}}}, "list_of_orders": [{"order": "the ground state's order (spins opposed in all of the Ti2–Ti2 pairs at 6.01 Å and 2/3 of the Np–Np pairs at 6.94 Å)", "energy_meV_per_magnetic_atom": -93}, {"order": "another order (no moment on Ti)", "energy_meV_per_magnetic_atom": -30}, {"order": "spins opposed in 2/3 of the Np–Np pairs at 6.94 Å (no moment on Ti)", "energy_meV_per_magnetic_atom": -14.2}, {"order": "parallel spins", "energy_meV_per_magnetic_atom": 0}]}, "ground_state": {"method": "r²SCAN", "program": "dft", "energy_above_hull_meV_per_atom": 7}, "notes_on_the_results": {"notes": ["By their coarse meshes of k-points, the list's energies can be several meV off.", "Spins are opposed in 2/3 of the Np–Np pairs at 6.93 Å and in 1/3 at 7.63 Å. The spins form alternating (101) layers, 5.7 Å apart.", "This is the lowest state found from six collinear starts. The list's distances and energies, per Np, are from rougher runs with fewer k-points, on the structure relaxed from parallel spins. With the two compared states relaxed and with the full k-points, this state lies 120 meV per Np below parallel spins.", "In its magnetic order, a distortion strains the crystal by up to 0.4% and shifts atoms by up to 0.01 Å, which is averaged out in the structure that is given."]}}